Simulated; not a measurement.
{"formula": "Sr2Pt8Ge", "space_group": "Amm2", "property": "optical response and colour of a metal", "method": {"name": "r²SCAN", "program": "dft", "known_error": "In our tests on 21 metals, its reflectance near 633 nm missed the measured one by 4 percentage points in the median, but by 19 to 28 in copper, TiN and AuAl₂, and in an earlier test by 38 in VN."}, "notes": ["The spectrum is that of independent particles, without local fields or spin–orbit coupling. The free electrons' damping isn't calculated, but taken as 0.1 eV. The transitions between bands are smeared by 0.1 eV, and their lifetimes, which would smooth peaks and dips, are left out.", "A reflectance is a flat surface's at normal incidence, and the colour is that of its mirror reflection in daylight. They and ε are means over polarisations. The film is free-standing and has that mean ε, and the sunlight is AM1.5G. The sphere is far smaller than the wavelength, and a value for a range is a mean over photon energy.", "The lowest plasmon is taken as the first energy at which ε₁ rises through zero with an ε₂ under 2, or under 5 if that zero is sharp. The strongest peak of energy loss can lie far higher. Over 8 eV ε₁ often grazes zero, so the plasmon can be many eV wide, and another zero could have counted. Its energy hasn't been tested against measurement."], "structure": {"cell": {"a": 4.245, "b": 17.885, "c": 5.524}, "sites": [["Sr", "4d", 0, 0.1217, 0], ["Pt", "2a", 0, 0, 0.4974], ["Pt", "2b", 0.5, 0, 0.1614], ["Pt", "4d", 0, 0.2017, 0.4979], ["Pt", "4e", 0.5, 0.1131, 0.4968], ["Pt", "4e", 0.5, 0.2496, 0.7469], ["Ge", "2b", 0.5, 0, 0.7379]], "relaxed_in": "r²SCAN", "starting_structure": "a guess, made by putting other elements into another crystal's structure, and relaxing or resizing it with learned potentials"}, "values": {"unscreened_plasma_energy_of_free_electrons_eV": 3.46, "least_unscreened_plasma_energy_over_polarisations_eV": 3.12, "polarisation_of_plasmon_and_onset": "along a", "lowest_plasmon_eV": 12.48, "interband_onset_eV": null, "reflectance_percent": {"450 nm": 56, "550 nm": 60, "633 nm": 62, "650 nm": 62}, "permittivity_at_633_nm": {"ε1": -6.7, "ε2": 23}, "interband_ε2": {"0.5 eV": 89, "0.75 eV": 52, "1 eV": 38, "1.25 eV": 36, "1.5 eV": 29, "2 eV": 23, "3 eV": 12, "5 eV": 5.3}, "plasmonic_quality_−ε1/ε2_at_633_nm": 0.29, "colour_CIELAB": {"L*": 82, "a*": 0, "b*": 4, "C*": 4}, "sunlight_absorbed_by_an_opaque_piece_percent": 37, "daylight_through_a_10_nm_film_percent": 22, "width_of_hyperbolic_range_eV": 0.0, "absorption_of_a_small_sphere_in_water_um2_per_um3": {"400 to 700 nm": 16, "700 to 1350 nm": 4.5}, "mean_interband_ε2_from_800_to_2500_nm": 45}, "ground_state": {"method": "r²SCAN", "program": "dft", "energy_above_hull_meV_per_atom": 0, "magnetic_order": "none"}, "notes_on_the_results": {"notes": ["The free electrons' plasma energy is 3.46 eV (4.0 along a, 3.1 along b and 3.2 along c). The plasmon is given for light polarised along a, where the crystal conducts best. That polarisation's ε₁ first rises through zero at 6.41 eV, but with an ε₂ of 3.0 that is too damped to count as a plasmon. With such a loss a zero counts only if its width is under a fifth of its energy, and this one's width is 2.69 eV. The lowest zero that is sharp, or has little loss, is the plasmon at 12.48 eV.", "For light polarised along a, the ε₂ of the transitions between bands is already over 1 at 0.3 eV, the lowest energy that is looked at, so no onset is given. A clear window, in which it stays under 1 just above the plasmon, is looked for only where the plasmon lies under 5 eV.", "At 633 nm, depending on the polarisation, it reflects 65% along a, 59% along b and 61% along c, a contrast of 6 points.", "The absorption of a small sphere of it in water has no strong, clear peak between 0.5 and 5 eV, but rises to 87 μm² per μm³ by 5 eV. The sphere's plasmon needs ε₁ near −3.5 and a small ε₂.", "From 1.04 eV to 1.18 eV, ε₁ is negative for one polarisation and positive for another, and that is the widest of several such stretches. But to count as hyperbolic it has to be larger in size than ε₂ in both, and no such range is 0.05 eV wide. Within that stretch it comes nearest at 1.12 eV, where ε is −7.5 + 38i along a, −5.9 + 35i along b and 1.3 + 38i along c."]}, "run_times": {"this_property": ["r²SCAN single point with independent-particle optics (11 atoms, 270 k-points, 135-point k-mesh for the optics, 202 bands, k·p interpolation between the k-points): 3.6 min on 4 vCPUs (AMD EPYC)."]}}